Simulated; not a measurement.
{"material": "ErAs on α-Ga₂O₃(0001)", "family": "contacts to zinc oxide and gallium oxide", "design": {"semiconductor": "alpha-Ga2O3", "face": "(0001)", "contact": "ErAs"}, "name": "ErAs on α-Ga₂O₃(0001)", "semiconductor": "alpha-Ga2O3", "semiconductor_face": "(0001)", "contact": "ErAs", "contact_structure": "rock salt", "contact_space_group": "Fm-3m", "spin": "none, so any magnetic order is left out", "terminating_element": null, "segregated_element": null, "method": "Periodic cells of alternating semiconductor and contact, each with two interfaces and its own orientation of the contact, which takes the strain. The learned potential PET-MAD chose each cell's endings and arrangement. Our DFT code then relaxed all but the semiconductor's middle in r²SCAN (PAW, 480 eV). That build's own runs of the bulk crystals set its energies and levels against tables of the crystals' lattices, energies of formation and HSE06 band edges. A barrier joins r²SCAN's Fermi level to the bulk's HSE06 band edges through the electrostatic potential in that middle, with spin–orbit coupling in the valence edge. It and the interface energy are means of the cell's two interfaces. The interface energy is against the bulk semiconductor and the strained contact, whose strain energy is the learned potential's, at the chemical potentials given, which are in the middle of any range that is left free, and against the pure element for any added atoms. That with no reservoir has each cell at the potentials that favour it least, of those that the two crystals allow. A relaxation has settled once its forces are under 0.12 eV/Å and the next step promises under 0.03 eV, or once they are under 0.35 eV/Å and two steps have gained under 0.03 eV.", "check_against_measurements": {"summary": "This method failed its comparison with measurements on such contacts. Against published electron barriers of 28 contacts on ZnO and β-Ga₂O₃, it was 0.57 eV off (root mean square), and 0.28 eV too low on average. The difference between two contacts was 0.75 eV off, which is worse than the 0.25 eV of predicting none, as it makes barriers vary with the metal far more than measured ones do. Compounds and interface energies are unchecked. That comparison came before the search was made to favour stoichiometric faces, and a rerun of most of its cases was still worse than predicting none. The calculated gaps of ZnO and β-Ga₂O₃ are only 2.50 and 4.19 eV, against a measured 3.35 (as quoted in Allen's thesis, University of Canterbury, 2008) and 4.88 (as quoted by Mock et al., Physical Review B 96, 245205, 2017), so hole barriers are probably too low. So these values are this method's, and aren't known to be a real contact's.", "properties": {}}, "notes": ["arsenic's chemical potential is against its layers as r²SCAN relaxed them, which lie much further apart than in grey arsenic", "the 4f electrons of Er are held in the core, as for a trivalent atom", "every interface is clean and at 0 K; the search lets the outer 3 to 4 Å of each crystal mix, which for a reactive metal can take up most or all of the contact, as that may be only 11 Å thick", "the search is short and can miss the lowest arrangement, and the barriers have no image lowering or band bending", "the k-mesh is shifted to leave out the zone's centre, so states at a band's very edge aren't sampled; a negative barrier means that the Fermi level lies in the band, and its size is rough", "VASP supplied the band edges' small steps from the k-mesh to the true extrema, and the spin–orbit shift", "the learned potential was given Y in place of Er", "in choosing the cells, any more or less O than a stoichiometric face has was priced at whichever end of the semiconductor's range of chemical potentials favours it least"], "caution": "Some of these results are doubtful; see the notes after them.", "electron_barrier_eV": 0.85, "hole_barrier_eV": 3.78, "hse06_band_gap_eV": 4.62, "interface_energy_J_per_m2": -2.48, "interface_energy_with_no_reservoir_J_per_m2": 0.77, "values_are": "means over the cells", "cells_without_a_result": 0, "barrier_standard_error_eV": 0.34, "barrier_standard_error_is": "from the difference between a cell's two interfaces", "chemical_potentials_against_the_elements_eV": {"Ga": -2.59, "O": -1.72, "Er": -1.77, "As": -1.77}, "cells": [{"contact_face": "(111)", "contact_strains_percent": [6.3, 6.3], "area_angstrom2": 64.5, "formula": "As16Er22Ga54O90", "electron_barrier_eV": 0.85, "hole_barrier_eV": 3.78, "interface_energy_J_per_m2": -2.48, "rough_electron_barriers_at_the_semiconductors_upper_and_lower_faces_from_the_field_in_its_middle_eV": [0.51, 1.18], "depth_of_the_deepest_atom_whose_bonding_differs_from_the_bulks_angstrom": 3.7, "k_mesh": [4, 4, 1], "largest_force_eV_per_angstrom": 0.034, "relaxation_settled": true, "thickest_mixed_layer_angstrom": 0.0, "contact_atoms": 38, "contact_atoms_over_3.6_angstrom_from_the_semiconductors": 20, "structure_from_the_learned_potential": {"lattice_angstrom": [[0.0, 8.633, 0.0], [-7.476, -4.317, 0.0], [1.253, 5.026, 36.638]], "species": ["Er", "Er", "Er", "Er", "As", "As", "As", "As", "Er", "Er", "Er", "Er", "Er", "O", "O", "O", "O", "O", "O", "O", "O", "O", "Ga", "Ga", "Ga", "Ga", "Ga", "Ga", "O", "O", "O", "O", "O", "O", "O", "O", "O", "Ga", "Ga", "Ga", "Ga", "Ga", "Ga", "O", "O", "O", "O", "O", "O", "O", "O", "O", "Ga", "Ga", "Ga", "Ga", "Ga", "Ga", "O", "O", "O", "O", "O", "O", "O", "O", "O", "Ga", "Ga", "Ga", "Ga", "Ga", "Ga", "O", "O", "O", "O", "O", "O", "O", "O", "O", "Ga", "Ga", "Ga", "Ga", "Ga", "Ga", "O", "O", "O", "O", "O", "O", "O", "O", "O", "Ga", "Ga", "Ga", "Ga", "Ga", "Ga", "O", "O", "O", "O", "O", "O", "O", "O", "O", "Ga", "Ga", "Ga", "Ga", "Ga", "Ga", "O", "O", "O", "O", "O", "O", "O", "O", "O", "Ga", "Ga", "Ga", "Ga", "Ga", "Ga", "O", "O", "O", "O", "O", "O", "O", "O", "O", "Ga", "Ga", "Ga", "Ga", "Ga", "Ga", "O", "O", "O", "O", "O", "O", "O", "O", "O", "Er", "Er", "Er", "Er", "Er", "As", "As", "As", "As", "Er", "Er", "Er", "Er", "As", "As", "As", "As", "Er", "Er", "Er", "Er", "As", "As", "As", "As"], "cartesian_positions_angstrom": [[-2.488, 1.452, -14.085], [-6.201, -0.729, -13.859], [-6.236, 3.634, -13.868], [-2.516, 5.734, -13.86], [-4.958, 1.492, -12.29], [-1.296, -0.722, -12.291], [-1.217, 3.555, -12.291], [-4.987, -2.876, -12.233], [-2.491, 1.435, -10.663], [-7.476, 1.439, -10.632], [-4.794, 3.609, -10.082], [-3.218, -1.642, -10.082], [-6.939, -1.967, -10.077], [-0.963, 6.991, -9.079], [-5.923, 1.657, -9.078], [-0.586, 4.302, -9.078], [-6.14, 4.761, -9.038], [-3.323, 0.229, -9.049], [-3.542, 5.25, -9.041], [-1.031, 1.324, -9.046], [-3.122, 2.761, -9.048], [-5.266, -1.38, -9.036], [-0.194, 8.494, -8.14], [-2.274, 4.216, -8.14], [-5.006, 0.239, -8.14], [0.001, 5.756, -7.646], [-2.491, 1.439, -7.613], [-4.985, 5.756, -7.532], [-6.472, 0.031, -6.788], [-6.759, 3.012, -6.788], [-1.719, 5.59, -6.788], [-1.714, 2.971, -6.746], [-1.553, -0.002, -6.747], [-4.207, 1.346, -6.746], [-4.179, -1.334, -6.714], [-6.722, -2.953, -6.712], [-4.048, 4.287, -6.714], [0.028, 2.906, -5.89], [-2.481, -1.477, -5.89], [-5.022, 2.887, -5.89], [-4.952, -0.016, -5.309], [-7.479, -4.281, -5.31], [-2.522, 4.296, -5.31], [-3.235, -0.129, -4.486], [-0.763, 1.578, -4.486], [-3.477, 2.866, -4.488], [-5.757, 4.186, -4.486], [-3.238, 5.87, -4.485], [-5.956, -1.424, -4.486], [-0.758, 4.193, -4.52], [-5.744, 1.563, -4.519], [-0.973, 7.192, -4.521], [-2.492, 1.439, -3.657], [-4.984, -2.878, -3.657], [0.0, 5.755, -3.657], [0.0, 2.878, -3.064], [-2.492, -1.439, -3.064], [-4.984, 2.878, -3.064], [-6.72, 0.128, -2.24], [-1.736, 2.75, -2.24], [-6.498, -2.878, -2.24], [-1.736, 0.128, -2.24], [-4.228, -1.567, -2.24], [-1.513, 5.755, -2.24], [-4.228, 4.445, -2.24], [-6.72, 2.75, -2.24], [-4.005, 1.439, -2.24], [-4.984, 0.0, -1.417], [-7.476, -4.316, -1.417], [-2.492, 4.316, -1.417], [-2.492, 1.439, -0.823], [-4.984, 5.755, -0.823], [-7.476, 1.439, -0.823], [-0.757, 1.311, 0.0], [-5.741, -1.311, 0.0], [-0.979, 4.316, 0.0], [-3.249, 5.627, 0.0], [-0.757, 7.322, 0.0], [-3.471, 0.0, 0.0], [-5.741, 1.311, 0.0], [-3.249, 3.006, 0.0], [-5.963, 4.316, 0.0], [0.0, 2.878, 0.823], [-2.492, -1.439, 0.823], [-4.984, 2.878, 0.823], [-4.984, 0.0, 1.417], [-7.476, -4.316, 1.417], [-2.492, 4.316, 1.417], [-4.228, 1.567, 2.24], [-6.72, -0.128, 2.24], [-4.005, -1.439, 2.24], [-6.72, -2.75, 2.24], [-1.736, -0.128, 2.24], [-6.498, 2.878, 2.24], [-1.736, 5.884, 2.24], [-4.228, 4.188, 2.24], [-1.513, 2.878, 2.24], [-2.492, 1.439, 3.064], [-4.984, -2.878, 3.064], [0.0, 5.755, 3.064], [0.0, 2.878, 3.657], [-2.492, -1.439, 3.657], [-4.984, 2.878, 3.657], [-5.746, -1.567, 4.511], [-3.246, 0.124, 4.512], [-5.959, 1.443, 4.511], [-0.755, 7.068, 4.504], [-5.743, 4.445, 4.504], [-0.976, 1.437, 4.504], [-3.254, 2.743, 4.496], [-0.748, 4.444, 4.497], [-3.472, 5.763, 4.496], [-4.984, 0.0, 5.315], [-7.476, -4.316, 5.318], [-2.492, 4.316, 5.268], [-2.493, 1.427, 5.895], [-4.994, -2.87, 5.894], [0.012, 5.761, 5.895], [-1.719, 5.636, 6.722], [-4.019, 4.326, 6.72], [-1.735, 2.989, 6.72], [-4.236, -1.307, 6.762], [-6.49, 0.006, 6.762], [-4.224, 1.301, 6.764], [-1.506, 0.001, 6.771], [-6.723, 3.012, 6.771], [-6.721, -3.013, 6.772], [-7.48, -1.443, 7.533], [-2.487, -1.44, 7.534], [-4.985, 2.884, 7.534], [-2.491, 4.318, 8.068], [-4.984, 0.0, 8.167], [-7.476, 4.316, 8.198], [-0.784, 4.129, 8.914], [-3.507, 2.933, 8.914], [-3.181, 5.89, 8.915], [-5.962, -1.489, 9.0], [-5.782, 1.593, 9.001], [-3.204, -0.103, 9.001], [-0.768, 1.514, 9.1], [-5.779, 4.226, 9.101], [-0.924, 7.21, 9.104], [-2.563, 1.557, 9.768], [-4.845, 5.761, 9.769], [-0.064, 5.633, 9.77], [-7.399, -1.453, 10.39], [-5.032, 2.82, 10.391], [-2.517, -1.367, 10.392], [-6.764, 0.184, 11.13], [-4.254, -1.632, 11.13], [-3.932, 1.452, 11.131], [-1.687, 2.743, 11.174], [-4.254, 4.408, 11.176], [-1.533, 5.797, 11.178], [-6.842, -2.57, 11.844], [-6.28, 2.895, 11.843], [-1.824, -0.328, 11.845], [-2.492, 4.314, 12.307], [-4.984, 0.004, 12.334], [-1.371, 1.404, 12.871], [-5.574, 4.803, 12.872], [-0.528, 6.741, 12.874], [-3.703, 6.425, 14.483], [-0.046, 4.314, 14.484], [-3.707, 2.202, 14.488], [-7.472, 4.316, 14.919], [-2.482, 4.315, 16.17], [-6.146, 2.104, 16.204], [-2.569, -0.05, 16.207], [-6.218, -2.064, 16.198], [-1.242, 2.164, 17.84], [-4.979, -0.006, 17.845], [-1.242, 6.463, 17.849], [-4.971, 4.318, 17.839], [-3.742, 6.438, 19.467], [-7.459, 4.335, 19.453], [-3.716, 2.178, 19.468], [-7.488, -0.022, 19.467], [-2.501, 0.012, 21.086], [-6.222, -2.162, 21.13], [-2.491, 4.294, 21.106], [-6.203, 2.156, 21.086]]}, "structure_relaxed_in_r2scan": {"lattice_angstrom": [[0.0, 8.633, 0.0], [-7.476, -4.317, 0.0], [1.246, 5.027, 36.27]], "species": ["Er", "Er", "Er", "Er", "As", "As", "As", "As", "Er", "Er", "Er", "Er", "Er", "O", "O", "O", "O", "O", "O", "O", "O", "O", "Ga", "Ga", "Ga", "Ga", "Ga", "Ga", "O", "O", "O", "O", "O", "O", "O", "O", "O", "Ga", "Ga", "Ga", "Ga", "Ga", "Ga", "O", "O", "O", "O", "O", "O", "O", "O", "O", "Ga", "Ga", "Ga", "Ga", "Ga", "Ga", "O", "O", "O", "O", "O", "O", "O", "O", "O", "Ga", "Ga", "Ga", "Ga", "Ga", "Ga", "O", "O", "O", "O", "O", "O", "O", "O", "O", "Ga", "Ga", "Ga", "Ga", "Ga", "Ga", "O", "O", "O", "O", "O", "O", "O", "O", "O", "Ga", "Ga", "Ga", "Ga", "Ga", "Ga", "O", "O", "O", "O", "O", "O", "O", "O", "O", "Ga", "Ga", "Ga", "Ga", "Ga", "Ga", "O", "O", "O", "O", "O", "O", "O", "O", "O", "Ga", "Ga", "Ga", "Ga", "Ga", "Ga", "O", "O", "O", "O", "O", "O", "O", "O", "O", "Ga", "Ga", "Ga", "Ga", "Ga", "Ga", "O", "O", "O", "O", "O", "O", "O", "O", "O", "Er", "Er", "Er", "Er", "Er", "As", "As", "As", "As", "Er", "Er", "Er", "Er", "As", "As", "As", "As", "Er", "Er", "Er", "Er", "As", "As", "As", "As"], "cartesian_positions_angstrom": [[-2.483, 1.456, -13.985], [-6.2, -0.734, -13.736], [-6.242, 3.634, -13.754], [-2.522, 5.721, -13.736], [-4.954, 1.494, -12.176], [-1.315, -0.724, -12.178], [-1.218, 3.543, -12.186], [-4.988, -2.877, -12.146], [-2.494, 1.434, -10.608], [-7.475, 1.443, -10.598], [-4.787, 3.62, -10.042], [-3.235, -1.641, -10.042], [-6.933, -1.978, -10.039], [-0.968, 6.973, -9.032], [-5.938, 1.67, -9.032], [-0.57, 4.306, -9.04], [-6.13, 4.757, -8.996], [-3.312, 0.213, -9.006], [-3.545, 5.26, -8.998], [-1.022, 1.342, -9.008], [-3.142, 2.759, -9.008], [-5.276, -1.386, -8.994], [-0.203, 8.484, -8.139], [-2.258, 4.214, -8.141], [-5.013, 0.252, -8.139], [0.0, 5.757, -7.645], [-2.492, 1.438, -7.599], [-4.984, 5.755, -7.523], [-6.469, 0.039, -6.755], [-6.768, 3.013, -6.753], [-1.717, 5.581, -6.755], [-1.718, 2.974, -6.724], [-1.549, 0.002, -6.723], [-4.209, 1.34, -6.723], [-4.18, -1.344, -6.673], [-6.716, -2.948, -6.673], [-4.058, 4.292, -6.674], [0.027, 2.914, -5.887], [-2.474, -1.481, -5.887], [-5.029, 2.883, -5.887], [-4.949, -0.021, -5.313], [-7.476, -4.276, -5.312], [-2.528, 4.296, -5.314], [-3.237, -0.128, -4.466], [-0.763, 1.577, -4.467], [-3.476, 2.867, -4.467], [-5.762, 4.184, -4.46], [-3.234, 5.867, -4.46], [-5.956, -1.418, -4.46], [-0.762, 4.191, -4.5], [-5.741, 1.561, -4.499], [-0.974, 7.197, -4.499], [-2.492, 1.439, -3.657], [-4.984, -2.878, -3.657], [0.0, 5.755, -3.657], [0.0, 2.878, -3.064], [-2.492, -1.439, -3.064], [-4.984, 2.878, -3.064], [-6.72, 0.128, -2.24], [-1.736, 2.75, -2.24], [-6.498, -2.878, -2.24], [-1.736, 0.128, -2.24], [-4.228, -1.567, -2.24], [-1.513, 5.755, -2.24], [-4.228, 4.445, -2.24], [-6.72, 2.75, -2.24], [-4.005, 1.439, -2.24], [-4.984, 0.0, -1.417], [-7.476, -4.316, -1.417], [-2.492, 4.316, -1.417], [-2.492, 1.439, -0.823], [-4.984, 5.755, -0.823], [-7.476, 1.439, -0.823], [-0.757, 1.311, 0.0], [-5.741, -1.311, 0.0], [-0.979, 4.316, 0.0], [-3.249, 5.627, 0.0], [-0.757, 7.322, 0.0], [-3.471, 0.0, 0.0], [-5.741, 1.311, 0.0], [-3.249, 3.006, 0.0], [-5.963, 4.316, 0.0], [0.0, 2.878, 0.823], [-2.492, -1.439, 0.823], [-4.984, 2.878, 0.823], [-4.984, 0.0, 1.417], [-7.476, -4.316, 1.417], [-2.492, 4.316, 1.417], [-4.228, 1.567, 2.24], [-6.72, -0.128, 2.24], [-4.005, -1.439, 2.24], [-6.72, -2.75, 2.24], [-1.736, -0.128, 2.24], [-6.498, 2.878, 2.24], [-1.736, 5.884, 2.24], [-4.228, 4.188, 2.24], [-1.513, 2.878, 2.24], [-2.492, 1.439, 3.064], [-4.984, -2.878, 3.064], [0.0, 5.755, 3.064], [0.0, 2.878, 3.657], [-2.492, -1.439, 3.657], [-4.984, 2.878, 3.657], [-5.744, -1.566, 4.494], [-3.249, 0.125, 4.494], [-5.96, 1.441, 4.494], [-0.753, 7.069, 4.486], [-5.746, 4.446, 4.486], [-0.977, 1.434, 4.486], [-3.252, 2.745, 4.478], [-0.751, 4.445, 4.478], [-3.473, 5.76, 4.478], [-4.984, -0.0, 5.325], [-7.476, -4.317, 5.323], [-2.492, 4.316, 5.271], [-2.494, 1.426, 5.897], [-4.994, -2.87, 5.897], [0.012, 5.76, 5.897], [-1.725, 5.638, 6.695], [-4.02, 4.32, 6.695], [-1.73, 2.991, 6.695], [-4.233, -1.306, 6.738], [-6.49, 0.002, 6.738], [-4.228, 1.303, 6.738], [-1.505, -0.003, 6.747], [-6.721, 3.014, 6.746], [-6.726, -3.012, 6.746], [-7.478, -1.443, 7.537], [-2.488, -1.439, 7.537], [-4.986, 2.881, 7.536], [-2.491, 4.316, 8.065], [-4.983, -0.0, 8.181], [-7.475, 4.316, 8.2], [-0.782, 4.14, 8.886], [-3.498, 2.924, 8.885], [-3.193, 5.885, 8.886], [-5.963, -1.499, 8.963], [-5.792, 1.597, 8.962], [-3.195, -0.1, 8.962], [-0.776, 1.52, 9.065], [-5.77, 4.23, 9.065], [-0.927, 7.199, 9.067], [-2.567, 1.558, 9.777], [-4.842, 5.762, 9.779], [-0.065, 5.629, 9.779], [-7.395, -1.465, 10.387], [-5.045, 2.822, 10.384], [-2.508, -1.359, 10.386], [-6.735, 0.164, 11.08], [-4.248, -1.599, 11.08], [-3.966, 1.435, 11.076], [-1.689, 2.743, 11.159], [-4.251, 4.409, 11.156], [-1.532, 5.793, 11.159], [-6.823, -2.618, 11.78], [-6.329, 2.904, 11.779], [-1.797, -0.289, 11.783], [-2.493, 4.311, 12.302], [-4.981, 0.002, 12.306], [-1.337, 1.412, 12.85], [-5.58, 4.764, 12.847], [-0.554, 6.764, 12.847], [-3.71, 6.425, 14.386], [-0.053, 4.32, 14.384], [-3.703, 2.221, 14.374], [-7.473, 4.316, 14.848], [-2.483, 4.328, 16.052], [-6.146, 2.103, 16.115], [-2.576, -0.049, 16.116], [-6.22, -2.049, 16.091], [-1.248, 2.165, 17.698], [-4.983, -0.004, 17.698], [-1.247, 6.468, 17.701], [-4.972, 4.314, 17.7], [-3.753, 6.435, 19.297], [-7.459, 4.342, 19.26], [-3.714, 2.185, 19.286], [-7.496, -0.026, 19.297], [-2.508, 0.01, 20.878], [-6.228, -2.161, 20.909], [-2.498, 4.296, 20.892], [-6.207, 2.152, 20.878]]}}], "notes_on_the_results": {"notes": ["in cell 1 the two interfaces together hold much more O than the semiconductor's formula gives, as the search could add and remove atoms; a real contact with less O to draw on could have another barrier", "a negative interface energy may mean that the two crystals gain by reacting, or may come from where a free chemical potential was put in its range. The barrier is that of the arrangements found, and another search could give a different one", "the search could add or remove atoms at the chemical potentials given, as if from a reservoir, and the interface energy includes what that gained; had the two crystals been their only source, with pure elements left over, the same cells would give 0.77 J/m², or less if those elements reacted in turn", "the bulk lattices, and any relaxation that isn't's, with its printed forces, are from older builds, which hold a lanthanide's 4f shell in the core by other PAW files: pslibrary's, with an added f projector"]}, "run_times": ["structure search with the learned potential PET-MAD (182 atoms): 594 s on 16 vCPUs (AMD EPYC).", "r²SCAN relaxation in our DFT code (182 atoms): 247 s on 16 vCPUs (Intel Xeon).", "r²SCAN single point of a contact's cell in our DFT code (182 atoms): 109 s on 32 vCPUs (Intel Xeon).", "r²SCAN single point of the bulk semiconductor in our DFT code (10 atoms): 3 s on 16 vCPUs (AMD EPYC).", "r²SCAN single points of the bulk references in our DFT code, 6 runs (2 to 10 atoms): 3 to 9 s each on 8 vCPUs (AMD EPYC, Intel Xeon)."]}